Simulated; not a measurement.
{"formula": "C10H14CdN4O4", "space_group": "P-1", "property": "surface energy and band edges", "of": {"face": "(0 0 1)", "termination": "H, with H at 0.52 Å and H at 0.68 Å beneath it as cut"}, "method": {"name": "r²SCAN+rVV10 on a slab, with HSE06 for the band edges that are marked so", "program": "dft", "known_error": "In our tests on ten faces, ionisation energies were on average 0.4 eV off in HSE06 and 0.8 in r²SCAN, and up to 1.1 and 1.7 too low (MgO), and seven faces' affinities 0.3 and 0.4 eV off on average, and up to 0.9 and 1.2; the surface energy is untested."}, "notes": ["Layers, chains or molecules can stay where they began, with forces under the limit, so the outer atoms' moves are unsure.", "The cut breaks no bond between nearest neighbours.", "The slab is bare and stoichiometric. A learned potential (PET-OMat) chose its cut, and r²SCAN+rVV10 relaxed it from the crystal's own positions, with its middle held. A reconstruction may have been missed.", "The remaining notes are on the crystal's structure and ground state.", "The gap in r²SCAN+rVV10 is typically 20 to 30% too narrow, by our tests."], "structure": {"cell": {"a": 5.13, "b": 7.584, "c": 8.948, "alpha": 67.68, "beta": 89.49, "gamma": 73.84}, "sites": [["Cd", "1a", 0, 0, 0], ["C", "2i", -0.0058, 0.6474, 0.6953], ["C", "2i", 0.0896, 0.7784, 0.7394], ["C", "2i", 0.2041, 0.3964, 0.2026], ["C", "2i", 0.4417, 0.7821, 0.3828], ["C", "2i", 0.4262, 0.1933, 0.7724], ["O", "2i", 0.1981, 0.1615, 0.7783], ["O", "2i", 0.4507, 0.7899, 0.1129], ["N", "2i", 0.041, 0.1883, 0.1397], ["N", "2i", 0.2195, 0.2948, 0.1069], ["H", "2i", 0.058, 0.5924, 0.6022], ["H", "2i", 0.2404, 0.8531, 0.6898], ["H", "2i", 0.2346, 0.7749, 0.3703], ["H", "2i", 0.328, 0.4944, 0.19], ["H", "2i", 0.3488, 0.2807, 0.0192], ["H", "2i", 0.4406, 0.9055, 0.4175], ["H", "2i", 0.4333, 0.354, 0.5199]], "relaxed_in": "r²SCAN+rVV10", "starting_structure": "a measured one from the Crystallography Open Database", "slab": {"atoms": 99, "thickness_A": 24.7, "surface_cell": {"a": 5.13, "b": 7.58, "gamma": 73.8}}}, "values": {"surface_energy_J_per_m2": 0.088, "ionisation_energy_eV": 5.89, "electron_affinity_eV": 1.03, "ionisation_energy_hse06_eV": 6.56, "electron_affinity_hse06_eV": 0.57, "gap_at_face_eV": 4.86, "tensile_surface_stress_averaged_over_directions_N_per_m": 0.1, "outer_atoms_move_out_from_slab_middle_A": {"H": -0.01}}, "ground_state": {"method": "r²SCAN+rVV10", "program": "dft", "energy_above_hull_meV_per_atom": 172, "magnetic_order": "none"}, "notes_on_the_results": {"notes": ["The remaining notes are on the crystal's structure and ground state.", "Its volume ends 8% smaller than in the measured structure from which it began. The calculation leaves out thermal and zero-point expansion."]}, "run_times": {"this_property": ["The learned potential PET-OMat, first guess at the structure, which DFT may not use (33 atoms): 23 s on 4 vCPUs (AMD EPYC).", "The learned potential PET-OMat, screening and relaxations of candidate slabs, 4 runs: from 7.7 min (at most 128 atoms, 1 face) to 17 min (at most 128 atoms, 12 faces) on 16 vCPUs (AMD EPYC), summing to 45 min.", "r²SCAN+rVV10 relaxation in a fixed cell, 6 runs (cell with vacuum): from 36 s (66 atoms, 8 k-points, 8 steps) to 72 s (99 atoms, 4 k-points, 17 steps) on 16 vCPUs (AMD EPYC), summing to 5.0 min.", "r²SCAN+rVV10 single point, 12 runs: from 7 s (33 atoms, 36 k-points) to 50 s (165 atoms, 8 k-points, cell with vacuum) on 16 vCPUs (AMD EPYC), summing to 3.4 min.", "r²SCAN+rVV10 single point with band energies, 4 runs: from 5 s (33 atoms, 24 k-points, bands at 1 k-point) to 72 s (165 atoms, 8 k-points, bands at 22 k-points, cell with vacuum) on 16 vCPUs (AMD EPYC), summing to 2.6 min.", "HSE06 single point with band energies (33 atoms, 24 k-points, bands at 4 k-points): 19 s on 16 vCPUs (AMD EPYC).", "HSE06 single point, 3 runs (cell with vacuum): from 39 s to 62 s (both of those: 66 atoms, 6 k-points) on 16 vCPUs, summing to 2.6 min.", "Together these used 16 vCPU-hours.", "These runs were for 3 cuts of its faces together."]}}